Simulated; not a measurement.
{"formula": "Tl2PbCu(NO2)6", "space_group": "Fmmm", "property": "magnetic ground state among collinear orders", "method": {"name": "r²SCAN+U (U = 3 eV on Cu)", "program": "dft", "known_error": "It can choose the wrong order, or give one to a crystal that really has none, and on three antiferromagnets of divalent Cu in our tests, r²SCAN with a U made the strongest coupling 1.3 to 1.9 times the measured one. Its competing phases and elements may have used one too. Put on one zero, their energies agreed within 0.13 meV per atom in nine of ten, but about one magnetic run in fifty ended in another state."}, "notes": ["The moments are spins alone, and a site's is that within a sphere whose radius is about 0.4 of its atom's shortest bond.", "A label such as N1 counts that element's sites, in the structure's order.", "The values with spin–orbit coupling rest on a further run, with no atom moved and the spins started along c. All the others leave it out.", "In our tests on ten oxides and oxychlorides of divalent Cu, the gap in r²SCAN with a U missed measured ones by 0.4 eV on average, and was from 1.0 too narrow to 0.4 too wide.", "Where Cu is beyond divalent, the gap and the moments can be false: r²SCAN with a U gave both to LaCuO₃, whose films are paramagnetic metals (Wang et al., arXiv:2504.07369, 2025).", "With a U, an order of the d orbitals can distort a crystal far more than it really does."], "caution": "Some of these results are doubtful; see the notes after them.", "structure": {"cell": {"a": 10.523, "b": 10.56, "c": 11.066}, "sites": [["Tl", "8f", 0.25, 0.25, 0.25], ["Pb", "4a", 0, 0, 0], ["Cu", "4b", 0, 0, 0.5], ["N", "8g", 0.3056, 0, 0], ["N", "8h", 0, 0.3052, 0], ["N", "8i", 0, 0, 0.2897], ["O", "16m", 0, 0.1007, 0.2302], ["O", "16n", 0.2452, 0, 0.0963], ["O", "16o", 0.1013, 0.245, 0]], "relaxed_in": "r²SCAN+U (U = 3 eV on Cu)", "starting_structure": "a measured one from the Crystallography Open Database"}, "values": {"magnetic_order": "antiferromagnetic", "kind_of_order_is_decided_in_this_method": true, "net_moment_μB_per_formula_unit": 0.0, "site_moments_μB": {"Cu": [0.56, -0.56], "N1": [0.04, -0.04], "N2": [0.04, -0.04]}, "with_spin_orbit": {"sizes_of_spin_moments_μB": {"Cu": 0.55}}, "without_it_on_the_same_k_points": {"sizes_of_spin_moments_μB": {"Cu": 0.56}}, "list_of_orders": [{"order": "the ground state's order (spins opposed in half of the Cu–Cu pairs at 7.45 Å and half at 7.64 Å)", "energy_meV_per_magnetic_atom": -3.2}, {"order": "spins opposed in none of the Cu–Cu pairs at 7.45 Å and all at 7.64 Å", "energy_meV_per_magnetic_atom": -0.1}, {"order": "parallel spins", "energy_meV_per_magnetic_atom": 0}, {"order": "spins opposed in all of the Cu–Cu pairs at 7.45 Å and none at 7.64 Å", "energy_meV_per_magnetic_atom": 0.3}]}, "ground_state": {"method": "r²SCAN+U", "program": "dft", "energy_above_hull_meV_per_atom": 128}, "notes_on_the_results": {"notes": ["By their coarse meshes of k-points, the list's energies can be several meV off.", "The crystal's relaxation began in space group Fm-3 with 22 atoms in the primitive cell, and didn't keep that symmetry.", "Spins are opposed in half of the Cu–Cu pairs at 7.45 Å and in half at 7.64 Å. The spins form alternating (1 1 −1) layers, 6.2 Å apart. With its spins parallel, the net moment is 1.00 μB per formula unit, which counts the spin outside the spheres too.", "This is the lowest state found from six collinear starts. The list's distances and energies, per Cu, are from rougher runs with fewer k-points, on the structure relaxed from parallel spins. With the full k-points, and relaxed only where that promised a gain, this state lies 3.2 meV per Cu below parallel spins. Relaxing this order promised next to no gain, so its structure is the one to which the parallel start relaxed. The list leaves out further states, from +0.3 up.", "The electrons with a U may settle in several states, and this is the lowest that a search found in this cell. The orbitals with a U have less symmetry than the starting structure, and the atoms were free to follow. A run that starts from free atoms' orbitals, with high parallel spins, ends instead in a metal. That lies 3 meV per atom above the lowest state that a search of the orbitals finds, with both on a starting guess that a learned potential had relaxed and DFT hadn't.", "The ground state's band edges weren't searched for again with spin–orbit coupling, so its gap with that may be too wide."]}}